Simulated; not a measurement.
{"material": "amorphous In₅₆Hf₁₈Al₁₅Sn₁₁ oxide", "family": "amorphous oxide semiconductors", "design": {"base": "In", "second": "Hf", "second_percent": 18, "third": "Al", "third_percent": 15, "fourth": "Sn", "fourth_percent": 11}, "nominal_atomic_percent": {"Al": 5.67, "Hf": 6.81, "In": 21.17, "O": 62.19, "Sn": 4.16}, "method": "The learned potential PET-MAD-S 1.6 cooled 6 melts of about 100 atoms (starting temperature 3100 to 3700 K) at 69 to 82 K/ps, with its pressure corrected to DFT's, to 45% of their starting temperature, and then to 300 K in a few ps. r²SCAN+rVV10 then relaxed each glass's atoms and volume at 0 K. Springs kept the hot anions from pairing. So fast a quench leaves more disorder than a real glass has, and the composition may really crystallise or unmix. VASP then calculated the cells in r²SCAN+rVV10 at one k-point, without spin. A cell counts as relaxed if no force is over 0.15 eV/Å. A learned potential proposes how the ions follow a strain or a field, and directions in which it slides are pinned. That can leave one cell's modulus a fifth too high. The moduli are Voigt's averages, an upper bound. Neighbours are counted within 1.32 times the cation's usual distance to its three nearest anions, and their means are over the cations. The mean bond length averages each kind of bond's median. The formation energy is from the elements' crystals and molecules, whose runs had their own cutoff and k-meshes, with no correction. The electrons' responses are plain r²SCAN's. The spectrum is of independent electrons on a finer mesh, with the empty bands raised by HSE06's shift. Tauc's line is fitted where α is 30,000 to 200,000 per cm, and no gap is given where it ends well below the cells' lowest transitions. The index is at 633 nm, from ε∞ in a finite field, with that spectrum's dispersion.", "check_against_measurements": {"summary": "Against measurements on dense films and bulk glasses of oxides and oxynitrides, this method's mean error, and its root-mean-square error in a change, were: density 1% low and 5% (45 cases); Young's modulus 18% low and 21% (29 cases); index 1% high and 3% (34 cases); dielectric constant κ 3% low and 37% (76 cases); Tauc gap 13% low and 23% (31 cases, and 1 with no value). Over amorphous materials of all sorts, they were 1% high and 2% for 50 bond lengths, and 1% high and 13% for 53 coordination numbers. No formation energy or thermal conductivity was compared.", "properties": {"density": {"bar": "met", "least_change_taken_as_resolved": "12%"}, "Young's modulus": {"bar": "missed, with an error in a change of 21% (23% among films), against a bar of 11% and 64% for predicting no change", "least_change_taken_as_resolved": "26%"}, "refractive index": {"bar": "missed, with an error in a change of 4.1% among films, against a bar of 3.5% and 19% for predicting no change", "least_change_taken_as_resolved": "7%"}, "dielectric constant κ": {"bar": "missed, with an error in a change of 37% (45% among films), against a bar of 15% and 90% for predicting no change", "least_change_taken_as_resolved": "57%"}, "mean bond length": {"bar": "missed, with an error in a change of 2.7% among films, against a bar of 2% and 22% for predicting no change", "least_change_taken_as_resolved": "4%"}, "mean coordination number": {"bar": "missed, with an error in a change of 13% (15% among films), against a bar of 10% and 69% for predicting no change", "least_change_taken_as_resolved": "17%"}}}, "density_g_per_cm3": {"mean": 6.99, "standard_error": 0.048, "cells": 6}, "youngs_modulus_gpa": {"mean": 132.033, "standard_error": 1.783, "cells": 6}, "refractive_index": {"mean": 2.024, "standard_error": 0.007, "cells": 4}, "static_dielectric_constant": {"mean": 15.684, "standard_error": 0.461, "cells": 4}, "mean_coordination": {"mean": 5.724, "standard_error": 0.042, "cells": 6}, "mean_bond_length_angstrom": {"mean": 2.095, "standard_error": 0.006, "cells": 6}, "formation_energy_ev_per_atom": {"mean": -2.381, "standard_error": 0.011, "cells": 6}, "reuss_lower_bound_on_youngs_modulus_gpa": 124.602, "neighbours": {"Al": {"O": {"number": 4.529, "median_distance_angstrom": 1.801}}, "Hf": {"O": {"number": 6.439, "median_distance_angstrom": 2.111}}, "In": {"O": {"number": 5.789, "median_distance_angstrom": 2.158}}, "O": {"Al": {"number": 0.411, "median_distance_angstrom": 1.801}, "Hf": {"number": 0.704, "median_distance_angstrom": 2.111}, "In": {"number": 1.976, "median_distance_angstrom": 2.158}, "Sn": {"number": 0.389, "median_distance_angstrom": 2.062}}, "Sn": {"O": {"number": 5.84, "median_distance_angstrom": 2.062}}}, "notes_on_the_results": {"remarks": ["HSE06's highest filled and lowest empty levels at Γ, which may be a defect's, lie 3.02, 2.87, 3.11, 3.05 eV apart in the cells. It puts the six levels on each side of the gap 1.11 eV further apart, on average, than r²SCAN does.", "No Tauc gap is given, since the fitted line ends below the cells' lowest transitions.", "The cells' own indices are 2.023, 2.034, 2.005, 2.036, and those cells' mean density is 6.926 g/cm³."]}, "run_times": ["melt and quench on the learned potential PET-MAD-S 1.6 (with VASP's single points, to correct its pressure), 6 runs (98 to 103 atoms): 2,595 to 11,255 s each on 16 vCPUs (AMD EPYC, Intel Xeon).", "r²SCAN+rVV10 relaxation in VASP, 6 runs (98 to 103 atoms): 611 to 6,305 s each on 16 vCPUs (AMD EPYC, Intel Xeon).", "r²SCAN response to a field in VASP, 4 runs (98 to 103 atoms): 1,454 to 2,231 s each on 16 vCPUs (AMD EPYC).", "r²SCAN+rVV10 force constants in VASP, 4 runs (98 to 103 atoms): 737 to 1,253 s each on 16 vCPUs (AMD EPYC).", "r²SCAN+rVV10 elastic constants in VASP, 6 runs (98 to 103 atoms): 1,120 to 1,884 s each on 16 vCPUs (AMD EPYC, Intel Xeon).", "HSE06 levels in VASP, 4 runs (98 to 103 atoms): 311 to 402 s each on 16 vCPUs (AMD EPYC).", "r²SCAN optical spectrum in VASP, 4 runs (98 to 103 atoms): 1,322 to 2,873 s each on 16 vCPUs (AMD EPYC, Intel Xeon)."]}